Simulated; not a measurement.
{"material": "amorphous Si₈₃Al₁₇ oxide", "nominal_atomic_percent": {"Al": 5.83, "O": 65.69, "Si": 28.47}, "how_its_cells_were_made": "The learned potential PET-MAD-S 1.6 cooled 6 melts of about 102 atoms (starting temperature 3800 to 4500 K) at 83 to 99 K/ps, with its pressure corrected to DFT's, to 45% of their starting temperature, and then to 300 K in a few ps. VASP, in r²SCAN+rVV10 without spin, then relaxed each glass's atoms and volume at 0 K. Springs kept the hot anions from pairing. So fast a quench leaves more disorder than a real glass has, and the composition may really crystallise or unmix.", "cell": "Number 5 of 6. One cell's values scatter about the glass's.", "atoms_in_the_cell": {"Al": 6, "O": 67, "Si": 29}, "structure": {"method": "A learned potential's quench, last relaxed in r²SCAN+rVV10 by our DFT code.", "cubic_cell_side_angstrom": 11.239, "positions_angstrom": {"Al": [[2.63, 3.65, 9.56], [3.2, 7.27, 6.85], [1.52, 9.6, 8.76], [4.59, 6.26, 1.76], [6.95, 2.81, 2.04], [7.02, 9.88, 4.8]], "O": [[2.76, 10.77, 4.6], [1.77, 5.89, 6.6], [4.57, 0.13, 2.68], [3.12, 3.09, 2.82], [7.86, 7.29, 1.95], [6.87, 10.16, 8.96], [8.43, 0.35, 10.5], [2.63, 3.65, 5.35], [4.2, 6.47, 7.94], [6.86, 0.4, 1.42], [3.73, 7.85, 5.34], [2.48, 5.9, 4.13], [4.82, 10.96, 0.07], [5.59, 7.05, 0.63], [2.32, 9.89, 2.23], [4.2, 1.62, 4.79], [1.57, 8.41, 4.13], [6.01, 9.29, 1.96], [0.16, 1.46, 10.2], [7.67, 8.31, 4.79], [8.71, 2.23, 5.82], [2.29, 0.41, 0.14], [8.51, 3.46, 8.08], [1.83, 5.23, 9.17], [7.47, 8.82, 11.1], [1.91, 7.89, 7.94], [5.76, 2.62, 0.78], [7.23, 2.01, 3.57], [0.0, 9.87, 0.91], [6.2, 1.5, 9.59], [8.82, 8.31, 8.82], [6.46, 5.14, 7.98], [7.28, 5.62, 4.88], [0.79, 11.07, 8.16], [3.07, 10.27, 9.22], [5.41, 10.42, 4.97], [9.28, 11.04, 1.82], [6.24, 7.35, 6.62], [10.01, 7.55, 0.46], [8.8, 6.74, 6.69], [8.66, 5.76, 9.22], [10.64, 2.0, 7.68], [5.24, 6.28, 3.35], [6.89, 4.45, 2.51], [1.15, 4.72, 2.07], [9.84, 1.56, 3.63], [2.04, 3.06, 0.22], [8.19, 11.09, 4.76], [0.22, 10.63, 3.5], [4.32, 3.39, 9.84], [10.05, 3.82, 2.47], [1.26, 7.64, 0.98], [6.97, 3.91, 10.19], [3.4, 7.6, 2.45], [0.49, 8.74, 9.88], [10.27, 6.28, 2.81], [8.24, 0.86, 7.96], [0.26, 4.73, 4.58], [10.89, 6.58, 8.21], [3.56, 5.06, 1.09], [8.69, 2.15, 1.25], [0.2, 1.7, 1.52], [9.83, 8.74, 2.84], [5.13, 4.0, 4.48], [6.29, 7.57, 9.17], [3.28, 9.0, 0.1], [1.88, 2.39, 8.61]], "Si": [[5.72, 2.86, 10.43], [0.61, 1.38, 8.59], [0.09, 8.43, 0.13], [8.32, 0.57, 0.83], [3.35, 10.54, 10.75], [7.65, 4.54, 8.88], [6.72, 8.06, 1.09], [5.78, 6.61, 7.97], [7.53, 7.0, 5.69], [7.37, 0.45, 9.24], [10.08, 2.26, 2.22], [9.06, 2.13, 7.38], [9.46, 7.41, 2.0], [1.22, 6.33, 8.19], [3.8, 3.1, 4.33], [1.17, 1.58, 0.2], [4.28, 0.09, 4.29], [11.08, 4.92, 3.0], [2.51, 3.99, 1.6], [1.73, 4.97, 5.21], [8.42, 1.41, 4.46], [7.37, 8.71, 9.49], [2.89, 7.45, 4.05], [2.52, 8.54, 1.4], [10.48, 10.1, 2.32], [1.68, 9.99, 3.71], [5.51, 10.78, 1.52], [6.19, 5.07, 3.81], [9.29, 6.86, 8.23]]}}, "density": {"method": "The volume that VASP's r²SCAN+rVV10 gave after the learned potential's quench.", "known_error": "It was 4% from the measured density (root mean square) in 45 oxide glasses and dense films.", "g_per_cm3": 2.4}, "thermal_conductivity": {"method": "Calculated by the harmonic theory of Allen and Feldman, in r²SCAN+rVV10 without spin, by our plane-wave PAW DFT code. That relaxed the cell's atoms again at its volume, to 0.003 eV/Å, and found its force constants by perturbation theory, at 500 eV and Γ. They were interpolated to 4×4×4 wavevectors, with the long-ranged forces of the Born charges. A mode's diffusivity sums its couplings to the others by the heat flux, and we gave that sum's delta function a Gaussian's standard deviation of 1.5 meV, which is four spacings of the lower half of the modes. The modes have Bose–Einstein statistics, and the structure is frozen at every temperature. Anharmonicity, the long free paths of sound waves, any electrons' heat and a film's interfaces are left out.", "known_error": "It usually reads low, and it failed its check on films. For about 55 bulk oxide glasses at room temperature, it gave a median 0.8 of the measured value, and 0.65 to 1.1 for eight in ten. About a quarter of those were measured as diffusivities, which we multiplied by our own heat capacities. For 19 oxide and nitride films the median was 0.8 too, but that range was 0.5 to 1.6, and it predicted the changes between one laboratory's films no better than assuming none. In–Zn and In–Ga–Zn oxides read 0.45 to 0.75, and no oxide of Hf or Zr could be checked. Other temperatures are nearly unchecked, and the cold values can be much lower still, as Si₃N₄'s was at 100 K.", "at_300_k_w_per_m_k": 0.936, "along_x_y_and_z_at_300_k_w_per_m_k": [1.01, 1.03, 0.769], "by_temperature_w_per_m_k": {"100 K": 0.442, "150 K": 0.633, "200 K": 0.767, "250 K": 0.863, "300 K": 0.936, "400 K": 1.03, "500 K": 1.1, "600 K": 1.14}}, "dielectric_response": {"method": "Perturbation theory in r²SCAN+rVV10 by our DFT code, on a shifted 2×2×2 mesh, with the ions' part from the harmonic modes at Γ. One soft mode can dominate that part in a cell.", "known_error": "These weren't themselves checked against measurements. In 356 oxide cells both constants were a median 2% above those of a method in VASP, whose static constant erred by about 25% against measured oxides. That one was 1.6 to 1.8 times too high for five of nine films with much La or Zr, and only 0.4 to 0.6 of the four highest measured constants, those of Nb₂O₅, SrTa₂O₆, LaLuO₃ and a bismuth borate.", "electronic_dielectric_constant": 2.27, "static_dielectric_constant": 4.5, "mean_born_charges_e": {"Al": 2.68, "O": -1.62, "Si": 3.18}}, "run_times": ["r²SCAN+rVV10 relaxation, perturbation theory with a field and Allen–Feldman sums in our DFT code (102 atoms): 466 s on 16 vCPUs (AMD EPYC)."]}